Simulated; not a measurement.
{"formula": "Mo2C", "space_group": "Pbcn", "property": "the formation energy and the cohesive energy", "method": {"name": "the RPA on formation and cohesion, starting from the crystal as relaxed in r²SCAN", "program": "VASP 6.6.1", "as_run": ["VASP calculated the energy by the RPA, with exact exchange, on r²SCAN's orbitals, for the structure that r²SCAN relaxed, and moved no atom."], "by_quantity": ["formation energy, cohesive energy: RPA"], "in_general": "Exact exchange plus correlation in the random-phase approximation (RPA), on r²SCAN's orbitals, for the relaxed crystal, its elements and most free atoms, without vibrations. It takes metals and magnets. In our tests it missed 41 measured formation enthalpies by 0.05 eV per atom on average, and r²SCAN by 0.07. Twelve light insulators' cohesive energies were 0.1 to 0.4 eV per atom below the measurements in Goldzak et al. (2022). VASP gives the exchange and correlation energies. In a second check, our DFT code repeats them for the crystal and most elements, but no free atom. Our own scripts combine and extrapolate runs with several cutoffs, k-meshes, boxes and frozen cores.", "caveats": ["The error is judged from the changes with the k-mesh and from tests against a second program. The cohesive energy's error also has an allowance for the free atoms, which is largest, and partly a guess, for an open d shell. Both errors leave out the RPA's own error.", "The RPA's orbitals, r²SCAN's and not PBEsol's, were chosen here partly because they matched measured energies and volumes slightly better, in tests that may have included this crystal."]}, "notes": ["VASP calculated the energy by the RPA, with exact exchange, on r²SCAN's orbitals, for the structure that r²SCAN relaxed, and moved no atom.", "The error is judged from the changes with the k-mesh and from tests against a second program. The cohesive energy's error also has an allowance for the free atoms, which is largest, and partly a guess, for an open d shell. Both errors leave out the RPA's own error. Between two forms of one formula the elements cancel, which usually leaves an error of 0.01 to 0.025 eV per atom. The calculations went as far as 36 k-points for Mo₂C, with reduced cutoffs on the finest mesh."], "structure": {"cell": {"a": 4.721, "b": 6.053, "c": 5.211}, "sites": [["Mo", "8d", 0.2456, 0.1223, 0.0797], ["C", "4c", 0, 0.3778, 0.25]], "relaxed_in": "r²SCAN", "starting_structure": "a calculated one from the Materials Project"}, "values": {"formation_energy_by_the_RPA_in_eV_per_atom": -0.15, "cohesive_energy_by_the_RPA_in_eV_per_atom": 6.74}, "notes_on_the_results": {"notes": ["Formation energy by the RPA: −0.15 ± 0.03 eV per atom, from bcc Mo (space group Im-3m) and graphite (space group P6_3/mmc), whose energies were found beforehand. Solid Mo and C are as r²SCAN+rVV10 relaxed them.", "r²SCAN itself gives a formation energy of −0.133 eV per atom.", "Cohesive energy by the RPA: 6.74 ± 0.08 eV per atom, from free atoms, without zero-point motion. For comparison, it gives 6.34 for bcc Mo and 7.10 for graphite, in eV per atom.", "r²SCAN itself gives a cohesive energy of 6.42 eV per atom. On the same structure as the RPA, exact exchange alone gives 0.6 eV per atom."], "on_the_method": {"uncertainty_of_the_calculation": {"formation energy": "0.03 eV per atom", "cohesive energy": "0.08 eV per atom"}}}, "run_times": {"this_calculation": ["Choice of k-meshes: 1 s on 4 vCPUs (Intel Xeon).", "VASP, r²SCAN ground state (12 atoms, 864 k-points): 7.7 min on 16 vCPUs (Intel Xeon).", "VASP, RPA@r²SCAN total energy with its ground state (12 atoms, 2×2×2 k-mesh, 540 eV cutoff, all bands, 360 eV response cutoff): 3.3 h on 32 vCPUs (AMD EPYC).", "VASP, RPA@r²SCAN total energy at reduced cutoffs with its ground state (12 atoms, 2×2×2 k-mesh, 400 eV cutoff, bands to 220 eV, 150 eV response cutoff): 11 min on 16 vCPUs (Intel Xeon).", "VASP, RPA@r²SCAN total energy at reduced cutoffs with its ground state, 2 runs (12 atoms, 400 eV cutoff, bands to 220 eV, 150 eV response cutoff): 15 min (18 k-points) and 48 min (36 k-points) on 32 vCPUs (AMD EPYC).", "Together these used 146 vCPU-hours."]}}